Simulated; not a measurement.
{"film": "amorphous In–Ga–Zn oxide (In:Ga:Zn = 1:1:4)", "defect": "one added H", "series": "Added H atoms in amorphous In–Ga–Zn oxide (In:Ga:Zn = 1:1:4), from site to site", "method": "Plane-wave PAW DFT in our DFT code, at the one k-point (¼, ¼, ¼) and at the film's own fixed lattice. r²SCAN found the structures, with the middle of a smooth cutoff at 330 eV in the searches and then at 540 eV. HSE06, DD-PBE0 and HISS are single points at those structures, at 510 eV. DD-PBE0 has 1/ε∞ = 0.272 of exact exchange, by the film's calculated ε∞, and HISS is a double range-separated hybrid. An even number of electrons was relaxed without spin, and then tested for a lower magnetic state in r²SCAN, but in the hybrids only at saddles with a narrow gap. \"HSE06, relaxed\" is no single point, but has each structure converged again in HSE06. At each charge DFT relaxed starting structures about the site, and for a full shell that stayed there a learned potential proposed more. The lowest form at the site was taken, which needn't be the lowest in the cell. Where hops were searched, it then settled, step by step, into any lower minimum that it reaches with its electrons kept, either over less than 0.2 eV or, if that minimum is no hop away, by a way no higher than its lowest hop. Values are for the settled form unless they say otherwise. H was searched throughout one sphere, of radius 3.5 Å about an O, so its forms lie at different places. At +1 it's a hydroxyl. At −1 it was searched as H⁻ on metal, and separately as a hydroxyl beside two electrons that metals trap within 4.2 Å of the H, and a level takes the lower of those in each method unless it says otherwise. That second search mostly began by drawing two metals together as the O between them made way. It had no learned potential, hops or settling, so how fast its form arises is unknown, and charge 0 wasn't started from it. A hop moves an O or H by over 1.5 Å to another site, or changes what an H is bonded to. It keeps any trapped electrons at every minimum and saddle on its way, and in r²SCAN has a barrier back of at least 0.15 eV. Its barrier is r²SCAN's highest saddle over the start, with no zero-point energy or correction for images. Where it has several, those within 0.1 eV of that one were tested too, and some lower ones, as where its prefactor is large. Its rate adds the waiting time over any of them that lengthens the wait by a quarter or more in some method. An untested one may still be the slowest. A rate is along that one way, and counts no time in any minimum but the start. A hop's end may fall further. A single hop may be undone, so these aren't the activation energies of diffusion. Climbing-image nudged elastic bands (NEBs) ran towards the likeliest neighbouring minima. A saddle was sought at each hump, and any that converged was relaxed down both sides, until saddles, or NEBs with no hump, joined the two ends, or a few rounds had run. The lowest hops found are given, with each sort of end in turn. Rates are from harmonic transition-state theory with quantum modes and no thermal expansion, times Skodje and Truhlar's tunnelling factor for a parabolic barrier. A prefactor is one saddle's rate divided by exp(−barrier/kT), so it includes the zero-point energy, which the barrier leaves out. Every method's rate has r²SCAN's prefactor, in which any other mode within 15 cm⁻¹ of zero counts as 15. The modes are the whole cell's, at the lower cutoff. Structures and charges are r²SCAN's. In, Ga and Zn count as bonded to O within 2.65, 2.35 and 2.5 Å, and to H within 2.45, 2.2 and 2.25. A bond to O is broken or made if it passes that by 0.15 Å on both sides. Coordinates are in Å from the O, the vacant site, the H or the middle of two H.", "film's_making": "The film is modelled by 6 cubic, periodic and stoichiometric cells of 156 atoms, with no surface and no hydrogen of their own. A learned potential cooled each from a melt, at 10 K/ps from 1,900 to 700 K, at no pressure. 2 more of this film's cells were dropped for beginning to crystallise. r²SCAN relaxed the cells to zero pressure, though a cube keeps a shear stress of about 1 GPa, and aged them: it put a vacancy (neutral, and +2) or a proton at each O, or a hydride beside each metal atom, relaxed, undid that and relaxed again, and kept any form that was over 0.04 eV lower with no O–O or metal–metal bond. A wider search can still find lower ones. A sputtered or ALD film isn't made so, and its structure may differ.", "known_errors": "At 34 sites r²SCAN's search was repeated with twice the effort and another seed. Of their 50 lowest barriers, 37 stayed within 0.05 eV. The rest moved by a median of 24%, and three several-fold, mostly as the defect began in another form. At the full cutoff and with opposite finite differences, 12 hops' r²SCAN prefactors moved by 0.08 of a decade (root mean square; 20%), but the harmonic approximation itself wasn't tested. Converged again in cells eight times as large, in r²SCAN at the lower cutoff, 61 barriers moved by 0.10 eV (root mean square; 12% of their mean), and most where the defect rearranges the film widely. Nine more had saddles whose filled level lay over r²SCAN's conduction edge or within 0.3 eV of it, and at least four of those ionised. Even with their electrons kept at the defect, the nine fell by 25% on average (17% in HSE06 at those structures), and two by over 75%. At the same structures, 31 r²SCAN barriers differed in VASP by 0.05 eV (root mean square; 6%). Against the RPA at the same structures, 36 barriers of defects with H were on average 12% lower in r²SCAN, and 7 to 8% in HSE06 and DD-PBE0, while HISS's scattered by 12%. For 24 of bare vacancies, the root mean square difference was 5% in HSE06 and DD-PBE0, 10% in r²SCAN and 14% in HISS. ", "lab_check": "We found no measurement of single hops in a film, or of H⁻'s, so only H⁺'s long-range diffusion was tested. For H⁺ in crystalline In₂O₃, HSE06's diffusivity at 450 °C was 6 times the measured one, within our bar of 30 times, but its activation energy was 44% (0.21 eV) too high, which misses our bar of 25%. In amorphous InGaZnO₄, HSE06's diffusivity (a geometric mean of eight cells) was off from four measured ones by a factor of 12 (from the logarithms' root mean square), within the bar of 30, being about 12 times too low at 100 °C and 19 times too high at 400. Its activation energy was 54% (0.44 eV) over the slope through those four, which misses the bar of 25%, and the other methods' were 46 to 68% over. The search was widened after the first comparison, in which HSE06 had a factor of 14 and 61%. The four are from one study, by way of a later paper's figure, of films rich in H whose ratio we took to be 1:1:1, and don't lie on one line: deuterium's slope up to 200 °C is 0.89 eV, and H's from 300 °C is 1.29. In crystalline ZnO, where we set no bar as measured slopes disagree, HSE06's diffusivity at 300 °C was about 85 times two measured ones, which traps may lower. Models of films' anneals and transistors' drift that were built on like calculations have missed their tests against measurements.", "cell": {"atoms": "In12 Ga12 Zn48 O84", "side_Å": 12.52, "film's_density_g/cm³": 5.7}, "site": "cell 4, site 133, an O that was chosen at random, apart from its cell's others", "charges": [{"charge": "+1", "start": {"hydrogen_is": "a hydroxyl", "hydrogen": [{"nearest_O_Å": 1.002, "next_O_Å": 1.64, "between_those_O_Å": 2.64, "nearest_O's_metals": "Zn at 2.00 Å (4 O), Zn at 2.03 Å (4 O), Zn at 2.08 Å (6 O)", "Bader_charge_e": 0.62}]}, "search": "15 relaxations at neighbouring places, 30 NEBs and 43 saddles", "hops": [{"hop": "the proton moves to another O", "saddles_on_the_way": 3, "H_moves_Å": [2.99], "film's_change": {"furthest_move": "O by 0.52 Å", "move_over_0.5_Å": "1 O and 1 Zn", "bonds_broken": "1 Zn–O", "bonds_made": "1 In–O and 1 Zn–O"}, "saddle": {"its_unstable_mode_moves_most": "H", "hydrogen": [{"nearest_O_Å": 1.219, "next_O_Å": 1.23, "between_those_O_Å": 2.42, "nearest_O's_metals": "Zn at 1.95 Å (4 O), Zn at 1.96 Å (4 O), Zn at 2.01 Å (6 O)", "Bader_charge_e": 0.6}], "atoms_within_3.5_Å_of_the_moving_H_xyz": "H 0.00 0.00 0.00; O -0.33 1.12 0.36; O 0.00 -1.11 -0.54; Zn -2.01 0.01 0.39; Zn -0.26 1.76 -1.48; Zn 1.68 -0.85 -1.46; O -1.06 -1.23 2.00; Zn 0.11 -2.42 0.95; Zn -1.38 -1.04 -2.06; Zn 0.95 2.12 1.46; O -1.99 0.83 -1.72; O 1.31 0.89 -2.37; O 1.55 0.75 2.60; O 3.14 -0.91 -0.15; O -2.88 -1.61 -0.78; Zn 3.01 -0.01 1.63; In -0.14 -0.08 3.49", "imaginary_wavenumber_cm⁻¹": 880}, "end": {"hydrogen_is": "a hydroxyl", "hydrogen": [{"nearest_O_Å": 0.987, "next_O_Å": 1.87, "between_those_O_Å": 2.81, "nearest_O's_metals": "Zn at 1.98 Å (4 O), Zn at 2.05 Å (4 O), Zn at 2.17 Å (5 O)", "Bader_charge_e": 0.58}]}, "end_over_the_start_eV": {"r²SCAN": 0.5, "HSE06": 0.54, "DD-PBE0": 0.53, "HISS": 0.54, "HSE06, relaxed": 0.53}, "barrier_eV": {"r²SCAN": 0.66, "HSE06": 0.69, "DD-PBE0": 0.7, "HISS": 0.74, "HSE06, relaxed": 0.69}, "barrier's_range_across_methods": {"eV": 0.08, "percent_of_their_mean": 12}, "zero-point_change_eV": -0.11, "other_saddles_that_slow_it": [{"over_r²SCAN's_highest_eV": {"r²SCAN": -0.14, "HSE06": -0.15, "DD-PBE0": -0.16, "HISS": -0.17}, "imaginary_wavenumber_cm⁻¹": 58, "zero-point_change_eV": 0.0, "prefactor_THz": {"100 °C": 5.9, "250 °C": 6.9, "400 °C": 7.5}}], "rates": {"100 °C": {"prefactor_THz": 470.0, "log10_of_the_rate_per_second": {"r²SCAN": 5.5, "HSE06": 5.1, "DD-PBE0": 5.0, "HISS": 4.5, "HSE06, relaxed": 5.1}, "range_in_decades": 1.0, "H's_rate_over_D's": 2.1}, "250 °C": {"prefactor_THz": 190.0, "log10_of_the_rate_per_second": {"r²SCAN": 7.6, "HSE06": 7.3, "DD-PBE0": 7.3, "HISS": 6.9, "HSE06, relaxed": 7.3}, "range_in_decades": 0.7, "H's_rate_over_D's": 1.6}, "400 °C": {"prefactor_THz": 120.0, "log10_of_the_rate_per_second": {"r²SCAN": 8.8, "HSE06": 8.6, "DD-PBE0": 8.5, "HISS": 8.3, "HSE06, relaxed": 8.5}, "range_in_decades": 0.5, "H's_rate_over_D's": 1.4}}, "notes": ["Its rates, and H's over D's (in r²SCAN), count the other saddle given too, while the barrier and the prefactor beside them are those of r²SCAN's highest alone. A height over it is from single points at both saddles, as the search left them, with spin tested only at a narrow gap. Relaxed HSE06 takes HSE06's."]}, {"hop": "the proton moves to another O", "saddles_on_the_way": 3, "H_moves_Å": [2.93], "film's_change": {"furthest_move": "O by 0.83 Å", "move_over_0.5_Å": "4 O and 2 Zn", "bonds_broken": "1 Zn–O", "bonds_made": "1 In–O and 2 Zn–O"}, "saddle": {"its_unstable_mode_moves_most": "H", "hydrogen": [{"nearest_O_Å": 1.161, "next_O_Å": 1.32, "between_those_O_Å": 2.38, "nearest_O's_metals": "Zn at 1.94 Å (4 O), Zn at 1.96 Å (4 O), In at 2.18 Å (5 O)", "Bader_charge_e": 0.6}], "atoms_within_3.5_Å_of_the_moving_H_xyz": "H 0.00 0.00 0.00; O 0.79 -0.12 0.84; O -0.87 0.78 -0.61; Zn 0.56 1.78 0.39; Zn -2.17 -0.74 -0.79; In -0.65 -0.74 2.36; O -1.46 -1.95 0.87; O -0.70 -1.87 -1.80; Zn 2.61 -0.65 0.41; Zn -0.66 1.08 -2.50; Zn 1.05 -1.49 -2.50; Zn -0.34 -3.07 -0.31; O 1.73 2.50 -1.14; O 2.67 -1.54 -1.36", "imaginary_wavenumber_cm⁻¹": 927}, "end": {"hydrogen_is": "a hydroxyl", "hydrogen": [{"nearest_O_Å": 0.98, "next_O_Å": 2.1, "between_those_O_Å": 3.08, "nearest_O's_metals": "Zn at 1.96 Å (4 O), Zn at 2.01 Å (4 O), In at 2.34 Å (5 O)", "Bader_charge_e": 0.59}]}, "end_over_the_start_eV": {"r²SCAN": 0.21, "HSE06": 0.25, "DD-PBE0": 0.25, "HISS": 0.29, "HSE06, relaxed": 0.25}, "barrier_eV": {"r²SCAN": 0.89, "HSE06": 0.93, "DD-PBE0": 0.94, "HISS": 0.99, "HSE06, relaxed": 0.93}, "barrier's_range_across_methods": {"eV": 0.1, "percent_of_their_mean": 11}, "zero-point_change_eV": -0.1, "rates": {"100 °C": {"prefactor_THz": 200.0, "log10_of_the_rate_per_second": {"r²SCAN": 2.3, "HSE06": 1.8, "DD-PBE0": 1.7, "HISS": 0.9, "HSE06, relaxed": 1.7}, "range_in_decades": 1.4, "H's_rate_over_D's": 3.9}, "250 °C": {"prefactor_THz": 68.0, "log10_of_the_rate_per_second": {"r²SCAN": 5.3, "HSE06": 4.9, "DD-PBE0": 4.8, "HISS": 4.3, "HSE06, relaxed": 4.9}, "range_in_decades": 1.0, "H's_rate_over_D's": 2.6}, "400 °C": {"prefactor_THz": 41.0, "log10_of_the_rate_per_second": {"r²SCAN": 7.0, "HSE06": 6.7, "DD-PBE0": 6.6, "HISS": 6.2, "HSE06, relaxed": 6.6}, "range_in_decades": 0.8, "H's_rate_over_D's": 2.1}}}, {"hop": "the proton moves to another O", "saddles_on_the_way": 1, "H_moves_Å": [2.82], "film's_change": {"furthest_move": "Zn by 1.05 Å", "move_over_0.5_Å": "4 Zn and 3 O", "bonds_broken": "4 Zn–O", "bonds_made": "1 In–O and 4 Zn–O"}, "saddle": {"its_unstable_mode_moves_most": "H", "hydrogen": [{"nearest_O_Å": 0.966, "next_O_Å": 2.4, "between_those_O_Å": 2.87, "nearest_O's_metals": "Zn at 2.04 Å (4 O), In at 2.12 Å (6 O), Zn at 2.49 Å (5 O)", "Bader_charge_e": 0.55}], "atoms_within_3.5_Å_of_the_moving_H_xyz": "H 0.00 0.00 0.00; O 0.06 0.95 -0.14; Zn -1.96 -1.00 0.07; O -1.43 -0.43 1.88; O -0.90 -2.00 -1.10; Zn -0.01 1.16 -2.17; In 1.48 1.52 1.33; O 1.53 -0.15 -2.24; Zn 0.91 -2.05 -2.05; O 2.23 -0.34 2.03; O -3.20 0.49 -0.02; Zn -1.11 3.11 0.31; O -1.62 2.50 -1.49; In 2.39 -2.13 1.00; Zn 3.24 0.16 -1.22; O 2.86 1.92 -0.44", "imaginary_wavenumber_cm⁻¹": 146}, "end": {"hydrogen_is": "a hydroxyl", "hydrogen": [{"nearest_O_Å": 0.986, "next_O_Å": 1.7, "between_those_O_Å": 2.68, "nearest_O's_metals": "In at 2.10 Å (6 O), Zn at 2.16 Å (4 O), Zn at 2.23 Å (5 O)", "Bader_charge_e": 0.6}]}, "end_over_the_start_eV": {"r²SCAN": 0.77, "HSE06": 0.86, "DD-PBE0": 0.87, "HISS": 1.0, "HSE06, relaxed": 0.86}, "barrier_eV": {"r²SCAN": 0.96, "HSE06": 1.07, "DD-PBE0": 1.09, "HISS": 1.21, "HSE06, relaxed": 1.07}, "barrier's_range_across_methods": {"eV": 0.25, "percent_of_their_mean": 23}, "zero-point_change_eV": -0.06, "rates": {"100 °C": {"prefactor_THz": 94.0, "log10_of_the_rate_per_second": {"r²SCAN": 1.0, "HSE06": -0.5, "DD-PBE0": -0.7, "HISS": -2.3, "HSE06, relaxed": -0.5}, "range_in_decades": 3.3, "H's_rate_over_D's": 1.0}, "250 °C": {"prefactor_THz": 85.0, "log10_of_the_rate_per_second": {"r²SCAN": 4.7, "HSE06": 3.6, "DD-PBE0": 3.4, "HISS": 2.3, "HSE06, relaxed": 3.6}, "range_in_decades": 2.4, "H's_rate_over_D's": 1.0}, "400 °C": {"prefactor_THz": 84.0, "log10_of_the_rate_per_second": {"r²SCAN": 6.7, "HSE06": 5.9, "DD-PBE0": 5.8, "HISS": 4.9, "HSE06, relaxed": 5.9}, "range_in_decades": 1.8, "H's_rate_over_D's": 1.0}}}]}, {"charge": "−1", "start": {"hydrogen_is": "H on metal", "hydrogen": [{"nearest_O_Å": 2.545, "its_metals": "Zn at 1.65 Å (3 O), In at 2.04 Å (5 O)", "Bader_charge_e": -0.45}]}, "search": "41 relaxations at neighbouring places, 18 NEBs and 17 saddles", "ionising": "It can give electrons to the conduction band, as it becomes a hydroxyl. In r²SCAN the lowest such way found has its top 1.43 eV over the start. That is only an upper bound, and has no rate, since the band lies well over its true edge at this k-point. That way is lower than any hop that was found at this charge, so in r²SCAN it would probably ionise first.", "hops": [{"hop": "from H on metal to a hydroxyl", "saddles_on_the_way": 1, "H_moves_Å": [1.92], "film's_change": {"furthest_move": "O by 1.05 Å", "move_over_0.5_Å": "2 O and 4 Zn", "bonds_broken": "1 In–O and 4 Zn–O", "bonds_made": "5 Zn–O"}, "saddle": {"its_unstable_mode_moves_most": "H", "hydrogen": [{"nearest_O_Å": 1.368, "next_O_Å": 2.85, "between_those_O_Å": 3.07, "nearest_O's_metals": "Zn at 1.93 Å (4 O), Zn at 1.99 Å (4 O), Zn at 2.01 Å (4 O)", "its_metals": "Zn at 1.73 Å (3 O), In at 1.93 Å (4 O)", "Bader_charge_e": -0.07}], "atoms_within_3.5_Å_of_the_moving_H_xyz": "H 0.00 0.00 0.00; O -0.41 -0.07 -1.30; Zn 1.33 0.93 0.59; In -0.68 -1.53 0.97; Zn -0.91 1.88 -1.16; Zn 1.33 -0.42 -2.06; O 0.64 -2.76 -0.29; O 0.83 2.68 -0.75; O -1.94 2.12 0.46; O -2.50 -0.35 1.78; Zn -2.01 -0.62 -2.36; O 3.10 1.25 -0.23; Ga -3.23 0.79 0.47; O 2.71 -1.49 1.50; O 1.95 1.77 2.22", "imaginary_wavenumber_cm⁻¹": 1252}, "end": {"hydrogen_is": "a hydroxyl", "hydrogen": [{"nearest_O_Å": 0.985, "next_O_Å": 2.77, "between_those_O_Å": 3.06, "nearest_O's_metals": "Zn at 1.97 Å (4 O), Zn at 2.05 Å (4 O), Zn at 2.07 Å (4 O)", "Bader_charge_e": 0.48}], "trapped_electrons": {"of_the_highest_filled_level": "In with 4 O has 15% (and gains 0.66 e), Zn with 3 O has 15% (and gains 0.38 e)", "closest_of_those_metals": "In–Zn at 2.75 Å, against 3.49 in the perfect film"}}, "end_over_the_start_eV": {"r²SCAN": 0.53, "HSE06": 0.45, "DD-PBE0": 0.48, "HISS": 0.64, "HSE06, relaxed": 0.45}, "barrier_eV": {"r²SCAN": 1.45, "HSE06": 1.49, "DD-PBE0": 1.53, "HISS": 1.72, "HSE06, relaxed": 1.49}, "barrier's_range_across_methods": {"eV": 0.27, "percent_of_their_mean": 18}, "zero-point_change_eV": -0.07, "rates": {"100 °C": {"prefactor_THz": 800.0, "log10_of_the_rate_per_second": {"HSE06": -5.2, "DD-PBE0": -5.8, "HISS": -8.3, "HSE06, relaxed": -5.2}, "range_in_decades": 3.1, "H's_rate_over_D's": 3.5}, "250 °C": {"prefactor_THz": 290.0, "log10_of_the_rate_per_second": {"HSE06": 0.1, "DD-PBE0": -0.3, "HISS": -2.1, "HSE06, relaxed": 0.1}, "range_in_decades": 2.2, "H's_rate_over_D's": 2.1}, "400 °C": {"prefactor_THz": 200.0, "log10_of_the_rate_per_second": {"HSE06": 3.2, "DD-PBE0": 2.8, "HISS": 1.4, "HSE06, relaxed": 3.2}, "range_in_decades": 1.7, "H's_rate_over_D's": 1.7}}, "notes": ["At the saddle, in r²SCAN, the highest filled level lies over the conduction edge or within 0.3 eV of it, so in a larger cell the band may take its electrons."]}, {"hop": "from H on metal to a hydroxyl", "saddles_on_the_way": 3, "H_moves_Å": [3.64], "film's_change": {"furthest_move": "Zn by 1.31 Å", "move_over_0.5_Å": "3 Zn and 3 O", "bonds_broken": "2 In–O and 5 Zn–O", "bonds_made": "1 In–O and 7 Zn–O"}, "saddle": {"its_unstable_mode_moves_most": "H", "hydrogen": [{"nearest_O_Å": 2.15, "its_metals": "Zn at 1.61 Å (4 O), Zn at 1.92 Å (4 O)", "Bader_charge_e": -0.36}], "atoms_within_3.5_Å_of_the_moving_H_xyz": "H 0.00 0.00 0.00; Zn -0.02 -1.26 1.00; Zn -0.67 1.09 1.44; O -0.02 0.03 -2.15; O 1.25 0.37 1.88; Ga -1.16 -1.35 -1.80; O -1.20 2.29 -0.05; O -1.91 -0.42 1.72; Zn -0.92 1.64 -1.82; O -0.44 -2.56 -0.56; Ga 2.77 0.72 0.85; O -2.77 -0.55 -1.37; O 2.35 2.21 -0.09; O 0.05 -2.28 2.63", "imaginary_wavenumber_cm⁻¹": 81}, "end": {"hydrogen_is": "a hydroxyl", "hydrogen": [{"nearest_O_Å": 1.007, "next_O_Å": 2.68, "between_those_O_Å": 3.04, "nearest_O's_metals": "Ga at 2.04 Å (4 O), Zn at 2.05 Å (4 O), Zn at 2.06 Å (4 O)", "Bader_charge_e": 0.47}], "trapped_electrons": {"of_the_highest_filled_level": "In with 4 O has 17% (and gains 0.69 e), Zn with 3 O has 10% (and gains 0.29 e)", "closest_of_those_metals": "In–Zn at 2.69 Å, against 3.14 in the perfect film"}}, "end_over_the_start_eV": {"r²SCAN": 0.83, "HSE06": 0.79, "DD-PBE0": 0.83, "HISS": 1.06, "HSE06, relaxed": 0.78}, "barrier_eV": {"r²SCAN": 1.48, "HSE06": 1.52, "DD-PBE0": 1.54, "HISS": 1.65, "HSE06, relaxed": 1.5}, "barrier's_range_across_methods": {"eV": 0.17, "percent_of_their_mean": 11}, "zero-point_change_eV": -0.02, "rates": {"100 °C": {"prefactor_THz": 24.0, "log10_of_the_rate_per_second": {"HSE06": -7.1, "DD-PBE0": -7.4, "HISS": -8.9, "HSE06, relaxed": -6.9}, "range_in_decades": 2.0, "H's_rate_over_D's": 0.9}, "250 °C": {"prefactor_THz": 25.0, "log10_of_the_rate_per_second": {"HSE06": -1.2, "DD-PBE0": -1.4, "HISS": -2.5, "HSE06, relaxed": -1.1}, "range_in_decades": 1.4, "H's_rate_over_D's": 1.0}, "400 °C": {"prefactor_THz": 26.0, "log10_of_the_rate_per_second": {"HSE06": 2.1, "DD-PBE0": 1.9, "HISS": 1.1, "HSE06, relaxed": 2.2}, "range_in_decades": 1.1, "H's_rate_over_D's": 1.0}}, "notes": ["At the saddle, in r²SCAN, the highest filled level lies over the conduction edge or within 0.3 eV of it, so in a larger cell the band may take its electrons.", "At the end, in r²SCAN, the highest filled level lies over the conduction edge or within 0.3 eV of it, so in a larger cell the band may take its electrons."]}]}], "note_on_the_runs": "A run of rough relaxations has up to four, with the time of all and the steps of the longest.", "run_times": ["rough r²SCAN relaxations of a search, in our DFT code, 16 runs (157 atoms): 96 to 640 s each on 8 vCPUs (AMD EPYC).", "rough r²SCAN bands, with their saddles and descents, in our DFT code, 48 runs (157 atoms): 64 to 1,914 s each on 8 vCPUs (AMD EPYC).", "r²SCAN saddle search and single point, in our DFT code, 6 runs (157 atoms): 232 to 333 s each on 8 vCPUs (AMD EPYC).", "single points in HSE06, DD-PBE0, HISS, with the search for lower states, in our DFT code, 10 runs (157 atoms): 35 to 110 s each on one H200.", "HSE06 saddle search and single point, in our DFT code, 5 runs (157 atoms): 24 to 31 s each on one H200.", "r²SCAN relaxation and single point, in our DFT code, 5 runs (157 atoms): 207 to 244 s each on 8 vCPUs (AMD EPYC).", "HSE06 relaxation and single point, in our DFT code, 5 runs (157 atoms): 18 to 30 s each on one H200.", "the whole cell's rough r²SCAN force constants, by finite differences, in our DFT code, 7 runs (157 atoms): 155 to 231 s each on one H200.", "the whole cell's rough r²SCAN force constants, by finite differences, in our DFT code, 2 runs (157 atoms): 163 to 190 s each on one H100.", "single points in r²SCAN, HSE06, DD-PBE0, HISS, with the search for lower states, in our DFT code, 3 runs (157 atoms): 48 to 55 s each on one H100."]}